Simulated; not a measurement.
{"formula": "MnB4", "space_group": "Pnnm", "property": "core-level shift in X-ray photoemission", "of": {"line": "B 1s", "reference": "ZrB₂, in space group 191"}, "method": {"name": "r²SCAN without spin–orbit coupling, with a core electron lifted to the Fermi level on one atom in a supercell of 80 atoms, and the valence electrons relaxed (ΔSCF). Our own script subtracts the reference crystal's result", "program": "VASP 6.6.1", "known_error": "Our only tests on magnets were ten lines of Fe, Co, Ni, NiO, Co₃Sn₂S₂, CuBi₂O₄ and VN (to which r²SCAN gives moments), of which divalent Cu's lay 1.5 eV below the measured one, and the others from 0.7 below to 0.4 above, while in ionic oxides without moments most lines were about 1 eV too high."}, "notes": ["The spins were started in the crystal's antiferromagnetic order. The reference, ZrB₂, is calculated with no moments allowed, so any shift includes what the moments themselves do.", "The sites of B are numbered as the structure lists them, and a value without a site is the mean over its atoms.", "A positive shift is a higher binding energy than the reference's. The initial-state part is from the level's depth in the ground state, and the screening part is positive where the hole is screened less well than in the reference. Satellites, vibrations and surfaces are left out.", "The level's depth is from the crystal's own cell, and the screening part from two runs of the supercell with the same settings, with the hole and without. There the hole's atom is a species of its own, and the others may have softer PAW files.", "The reference was calculated at its measured structure.", "The remaining notes are on the crystal's structure and ground state.", "r²SCAN can give a metal moments that are too large, or that the real one lacks, and can choose the wrong order."], "structure": {"cell": {"a": 4.594, "b": 5.336, "c": 2.938}, "sites": [["Mn", "2a", 0, 0, 0], ["B", "4g", 0.1666, 0.3691, 0], ["B", "4g", 0.2345, 0.6835, 0]], "relaxed_in": "r²SCAN", "starting_structure": "a calculated one from the Materials Project"}, "values": {"binding_energy_from_the_fermi_level_eV": 188.27, "binding_energy_shift_eV": 0.37, "initial_state_part_eV": 0.31, "screening_part_eV": 0.06, "binding_energy_from_the_fermi_level_by_site_eV": {"B1": 188.43, "B2": 188.1}, "binding_energy_shift_by_site_eV": {"B1": 0.53, "B2": 0.2}, "initial_state_part_by_site_eV": {"B1": 0.43, "B2": 0.2}, "screening_part_by_site_eV": {"B1": 0.11, "B2": 0.01}, "counted_from": "the Fermi level", "reference_counted_from": "the Fermi level"}, "ground_state": {"method": "r²SCAN", "program": "our DFT code", "energy_above_hull_meV_per_atom": 0, "magnetic_order": "antiferromagnetic"}, "run_times": {"this_property": ["VASP, r²SCAN ground state with its core levels, 2 runs: 29 s (3 atoms, 8,379 k-points) and 2.8 min (10 atoms, 1,232 k-points, spin-polarised) on 16 vCPUs (AMD EPYC).", "VASP, r²SCAN ΔSCF core-level binding energy from a ground state and a core-hole run, 3 runs: from 12 min (81 atoms, 48 k-points) to 18 min (80 atoms, 45 k-points, spin-polarised) on 16 vCPUs, summing to 44 min.", "Together these used 13 vCPU-hours.", "Its runs, timed or not, include those on its reference."]}}